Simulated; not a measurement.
{"formula": "Pt2IrO6", "space_group": "C2/m", "property": "band gap", "method": {"name": "HSE06, without phonons or spin–orbit coupling", "program": "The DFT code (and the DFT code for the ground state's spin–orbit coupling)", "known_error": "In our one test on a magnet of a 4d or 5d metal HSE06's gap was about 2 eV wider than the measured one, and in 44 magnetic insulators of 3d metals it missed by 0.7 eV on average."}, "notes": ["Whether the gap is direct is judged in the zone of the magnetic cell, which is twice as large as the crystal's primitive cell and folds its bands.", "Spin–orbit coupling, which is left out, may change this gap.", "An atomic sphere holds only a third to three quarters of a 4d or 5d ion's spin.", "The remaining notes are on the crystal's structure and ground state.", "The magnetic orders were compared without spin–orbit coupling, which is strong on Ir, and can change which is lowest.", "r²SCAN+rVV10 can choose the wrong magnetic order, or give one to a crystal that really has none."], "caution": "Some of these results are doubtful; see the notes after them.", "values": {"band_gap_eV": 1.68, "gap_type": "indirect", "least_direct_gap_eV": 1.77, "band_gap_with_spin_orbit_eV": null, "sizes_of_the_largest_moments_within_atomic_spheres_μB": {"Ir": 0.5}}, "structure": {"cell": {"a": 12.283, "b": 3.119, "c": 5.494, "beta": 91.63}, "sites": [["Pt", "4i", 0.3332, 0, 0.6662], ["Ir", "2a", 0, 0, 0], ["O", "4i", 0.1602, 0, 0.0993], ["O", "4i", 0.1722, 0, 0.5703], ["O", "4i", 0.492, 0, 0.7689]], "relaxed_in": "r²SCAN+rVV10", "starting_structure": "a calculated one from the Alexandria database"}, "ground_state": {"method": "r²SCAN+rVV10", "program": "The DFT code, and the DFT code for spin–orbit coupling, in r²SCAN's locally collinear form", "energy_above_hull_meV_per_atom": 161, "band_gap_eV": 0.39, "band_gap_with_spin_orbit_eV": 0.5, "magnetic_order": "antiferromagnetic"}, "notes_on_the_results": {"notes": ["HSE06 can hold up moments and open a false gap in a compound of a 4d or 5d metal that is really a metal, as many ruthenates and molybdates are.", "HSE06 with spin–orbit coupling isn't set up here for magnets. The change that the coupling makes in r²SCAN+rVV10 would leave a gap of 1.78 eV, but what it does to this partly filled shell there needn't hold in HSE06.", "The remaining notes are on the crystal's structure and ground state.", "Spin–orbit coupling takes the ground state's largest spin moment from 0.39 to 0.24 μB.", "The two runs' gaps are 0.50 eV with the coupling and 0.40 eV without it. The gap with the coupling is given as it stands, so its difference from the ground state's own gap includes the change of PAW data. The spins' common axis was held where it started, and another may be lower in energy.", "With spin–orbit coupling, Ir's spin density can point many ways within each atom, and r²SCAN has no unique form for that. The run with it takes the locally collinear form, which follows the spin's direction at each point. The gap and Ir's spin can depend strongly on that choice, and on the code. The projected form, which is the DFT code's default and takes only the spin along one axis, tends to give narrower gaps, and the multicollinear form wider ones. None is known to be the most accurate."]}, "run_times": {"this_property": ["HSE06 single point with band energies (18 atoms, 48 k-points, bands at 8 k-points, spin-polarised): 64 s on 16 vCPUs (AMD EPYC)."]}}